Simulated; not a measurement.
{"formula": "Pu2OBr8", "space_group": "Immm", "property": "magnetic ground state among collinear orders", "method": {"name": "r²SCAN+rVV10", "program": "dft", "known_error": "On compounds of Ce, Yb and the actinides in our tests, it told rightly whether a magnet has a net moment or is an antiferromagnet in 29 of 41, and gave moments to 30 of 43 that have no magnetic order."}, "notes": ["The moments are spins alone, and a site's is that within a sphere whose radius is about 0.4 of its atom's shortest bond.", "A label such as Br1 counts that element's sites, in the structure's order.", "The values with spin–orbit coupling rest on a further run, with no atom moved and the spins started along c. All the others leave it out. A small change in an actinide's spin doesn't show that the coupling matters little.", "A partly filled 5f shell has several states in r²SCAN, and a calculation can end in one that is up to 0.1 eV per atom above the lowest, with another gap and another ranking of the magnetic orders.", "The moments on plutonium are the spins alone, without the orbital moment, which opposes the spin and is usually as large or larger. The real moments on plutonium, and their order, may be quite different, or they may vanish.", "The fillings of the 5f orbitals in these states weren't compared, so some of the difference between them may not be a coupling of the spins.", "r²SCAN puts the filled 5f levels of plutonium too high and the empty ones too low, so the real gap may be much wider than r²SCAN's, as it was by 1.5 to 2 eV in our tests of three dioxides."], "caution": "Some of these results are doubtful; see the notes after them.", "structure": {"cell": {"a": 5.621, "b": 10.431, "c": 13.416}, "sites": [["Pu", "4i", 0, 0, 0.1509], ["O", "2a", 0, 0, 0], ["Br", "4i", 0, 0, 0.3481], ["Br", "4j", 0.5, 0, 0.1408], ["Br", "8l", 0, 0.2517, 0.1463]], "relaxed_in": "r²SCAN+rVV10", "starting_structure": "a calculated one from the Alexandria database"}, "values": {"magnetic_order": "antiferromagnetic", "kind_of_order_is_decided_in_this_method": true, "net_moment_μB_per_formula_unit": 0.0, "site_moments_μB": {"Pu": [3.02, -3.02], "O": [0.14, -0.14], "Br1": [0.13, -0.13], "Br2": [0.04, -0.04], "Br3": [0.15, -0.15]}, "with_spin_orbit": {"sizes_of_spin_moments_μB": {"Pu": 2.77}}, "without_it_on_the_same_k_points": {"sizes_of_spin_moments_μB": {"Pu": 3.02}}, "list_of_orders": [{"order": "the ground state's order (spins opposed in none of the Pu–Pu pairs at 4.05 Å, none at 5.64 Å and half at 6.48 Å)", "energy_meV_per_magnetic_atom": -45}, {"order": "spins opposed in all of the Pu–Pu pairs at 4.05 Å, none at 5.64 Å and half at 6.48 Å", "energy_meV_per_magnetic_atom": -45}, {"order": "spins opposed in all of the Pu–Pu pairs at 4.05 Å, all at 5.64 Å and half at 6.48 Å", "energy_meV_per_magnetic_atom": -7.1}, {"order": "spins opposed in all of the Pu–Pu pairs at 4.05 Å, none at 5.64 Å and none at 6.48 Å", "energy_meV_per_magnetic_atom": -3.0}, {"order": "parallel spins", "energy_meV_per_magnetic_atom": 0}]}, "ground_state": {"method": "r²SCAN+rVV10", "program": "dft", "energy_above_hull_meV_per_atom": 201}, "notes_on_the_results": {"notes": ["By their coarse meshes of k-points, the list's energies can be several meV off.", "The crystal's relaxation moved far from the starting structure.", "Spins are parallel out to 5.62 Å, and opposed in half of the Pu–Pu pairs at 6.49 Å and in none at 6.93 Å. The spins form (011) layers 2.5 to 5.7 Å apart, two up and two down. The pairs that O or Br bridges at over 140° are Pu–O–Pu at 4.05 Å (180°), all parallel; and Pu–Br–Pu at 5.62 Å (174°), all parallel.", "This is the lowest state found from 13 collinear starts. The list's distances and energies, per Pu, are from rougher runs with fewer k-points, on the structure relaxed from parallel spins. With the two compared states relaxed and with the full k-points, this state lies 47 meV per Pu below parallel spins. The list leaves out further states, from −2.5 up.", "In its magnetic order, a distortion strains the crystal by up to 0.4% and shifts atoms by up to 0.05 Å, which is averaged out in the structure that is given."]}}